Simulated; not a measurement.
{"formula": "YAuS2", "space_group": "P6_3/mmc", "property": "refractive index and optical absorption", "method": {"name": "r²SCAN+rVV10 by independent particles, moved to HSE06's gap, without excitons, local fields, phonons or spin–orbit coupling", "program": "dft", "known_error": "In our tests on 54 crystals with direct gaps over 1.2 eV, it missed the refractive index measured below the gap by 3% on average, while Abbe numbers were about a quarter too high, and absorption near the edge was often only half the measured."}, "notes": ["If p, d or f levels of Au form a band edge, spin–orbit coupling mixes them, which can brighten a weak or forbidden transition, though not one that parity forbids, and can shrink the spread between polarisations.", "The onsets share the error of HSE06's gap. In our tests on 150 semiconductors to which it gave 1 to 4 eV, HSE06 missed the measured gap by 0.3 eV on average, and was up to about 1 eV too narrow in ionic ones.", "The remaining notes are on the crystal's structure and ground state.", "The gap in r²SCAN+rVV10 is typically 20 to 30% too narrow, by our tests.", "With spin–orbit coupling a gap in r²SCAN+rVV10 is usually too narrow, so it needn't be nearer the real one than the gap without."], "caution": "Some of these results are doubtful; see the notes after them.", "structure": {"cell": {"a": 4.061, "c": 14.715}, "sites": [["Y", "2a", 0, 0, 0], ["Au", "2c", "1/3", "2/3", 0.25], ["S", "4f", "1/3", "2/3", 0.0951]], "relaxed_in": "r²SCAN+rVV10", "starting_structure": "a calculated one, made by putting other elements into a structure from the Materials Project or the Crystallography Open Database and relaxing it with the learned potential PET-OMat"}, "values": {"refractive_index_at_long_wavelengths": 2.34, "electronic_permittivity": 5.5, "refractive_index_at_589_nm": 2.48, "refractive_index_at_589_nm_by_polarisation": {"across c": 2.35, "along c": 2.71}, "birefringence_at_long_wavelengths": 0.315, "birefringence_at_589_nm": 0.366, "abbe_number": 13, "onset_of_direct_absorption_at_1_per_μm_eV": 3.48, "onset_above_band_gap_eV": 0.89, "onset_of_direct_absorption_at_10_per_μm_eV": 3.55, "direct_absorption_at_589_nm_per_μm": 0, "efficiency_of_an_ideal_solar_cell_0.5_μm_thick_by_direct_absorption_percent": 1.0}, "ground_state": {"method": "r²SCAN+rVV10", "program": "dft", "energy_above_hull_meV_per_atom": 79, "magnetic_order": "none"}, "notes_on_the_results": {"notes": ["Every transition is moved up by 0.81 eV, which makes the least direct gap 3.00 eV, as in HSE06. The band gap in HSE06 is 2.59 eV, and without phonons nothing is absorbed between the two.", "The transition across r²SCAN+rVV10's least direct gap, at Γ, is forbidden or nearly so: its Kane energy 2|p|²/m is under 0.01 eV. The first transition at that point whose mean Kane energy is 1 eV or more lies 1.05 eV higher.", "Direct absorption that is under 1 per μm, but can still matter in a thick piece, begins at the least direct gap of 3.00 eV.", "Some polarisation reaches 1 per μm at 3.46 eV, and at 3.62 eV all of them do, a spread of 0.15 eV. By axis, it is first reached at 3.62 eV across c and 3.46 eV along c.", "Up to 10 eV, the mean ε₂, smoothed, has peaks of 6.8 at 4.3 eV, 6.6 at 5.6 eV, 7.8 at 6.5 eV and 9.6 at 7.3 eV.", "Sunlight (AM1.5G) offers 5.1 mA/cm² above the band gap of 2.59 eV, of which a film 500 nm thick on a mirror, with no reflection at its front, absorbs 0.5 by direct transitions. With only the radiative loss of a perfect absorber with that gap, a film's efficiency would be 1.0%. With so indirect a gap a real film also absorbs with a phonon's help, as silicon does, and could be far more efficient.", "Spin–orbit coupling, which is left out, narrows the least direct gap by 0.14 eV, and may move the onsets by as much.", "The remaining notes are on the crystal's structure and ground state.", "Another structure of this formula, one built by analogy with a form of YCuS₂, in space group Pnma, lies 38 meV per atom below the crystal."]}, "run_times": {"this_property": ["HSE06 single point (8 atoms, 72 k-points): 11 s on 16 vCPUs (AMD EPYC).", "r²SCAN+rVV10 single point with independent-particle optics, 2 runs (8 atoms, 98 k-points): 16 s (1 k-point for the optics, 25 empty bands) and 2.4 min (49 empty bands) on 4 vCPUs (AMD EPYC).", "Together these used 14 vCPU-minutes."]}}